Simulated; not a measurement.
{"formula": "K2Pt(NO2)4Cl2", "space_group": "P2_1/c", "property": "refractive index and optical absorption", "method": {"name": "r²SCAN by independent particles, moved to HSE06's gap, without excitons, local fields, phonons or spin–orbit coupling", "program": "dft", "known_error": "In our tests on 54 crystals with direct gaps over 1.2 eV, it missed the refractive index measured below the gap by 3% on average, while Abbe numbers were about a quarter too high, and absorption near the edge was often only half the measured."}, "notes": ["If p, d or f levels of Pt form a band edge, spin–orbit coupling mixes them, which can brighten a weak or forbidden transition, though not one that parity forbids, and can shrink the spread between polarisations.", "If this gap lies between the filled and the empty d levels of Pt, excitations within that shell can absorb light far below it.", "The onsets share the error of HSE06's gap. We have no test on such crystals, and in our tests on nine compounds of Pd, Pt or Ir without moments, none an oxide, fluoride or chloride, HSE06 missed the measured gap by 0.3 eV on average, either way.", "The remaining notes are on the crystal's structure and ground state.", "A real form can lie above another if it is made at high pressure or temperature. DFT can also misrank two forms, as r²SCAN puts rutile above anatase, and hcp Co above bcc.", "In our tests on compounds of Rh, Ir, Pd, Pt or Au with oxygen or a halogen, the gap in r²SCAN was typically 30 to 50% narrower than HSE06's, which may itself be too wide."], "caution": "The crystal's structure or ground state is in some doubt; see the notes after the results.", "values": {"refractive_index_at_long_wavelengths": 1.85, "electronic_permittivity": 3.44, "refractive_index_at_589_nm": 1.94, "refractive_index_at_589_nm_by_polarisation": {"along b": 1.86, "at 39° from c": 1.89, "at 12° from a": 2.06}, "birefringence_at_long_wavelengths": 0.182, "birefringence_at_589_nm": 0.195, "abbe_number": 12, "onset_of_direct_absorption_at_1_per_μm_eV": 3.46, "onset_above_band_gap_eV": 0.15, "onset_of_direct_absorption_at_10_per_μm_eV": 3.53, "direct_absorption_at_589_nm_per_μm": 0, "efficiency_of_an_ideal_solar_cell_0.5_μm_thick_by_direct_absorption_percent": 1.6}, "measured": ["Measured on K2Pt(NO2)4Cl2 (phase not stated): refractive index 1.716 (single crystal, least principal value, isomer with Cl trans to Cl).", "Measured on K2Pt(NO2)4Cl2 (phase not stated): refractive index 1.78 (single crystal, greatest principal value, isomer with Cl trans to Cl).", "Measured on K2Pt(NO2)4Cl2 (phase not stated): refractive index 1.756 (single crystal, middle principal value, isomer with Cl trans to NO2).", "Measured on K2Pt(NO2)4Cl2 (phase not stated): refractive index 1.724 (single crystal, least principal value, isomer with Cl trans to NO2).", "Measured on K2Pt(NO2)4Cl2 (phase not stated): refractive index 1.81 (single crystal, greatest principal value, isomer with Cl trans to NO2)."], "structure": {"cell": {"a": 7.66, "b": 9.706, "c": 8.693, "beta": 117.67}, "sites": [["K", "4e", 0.3505, 0.0203, 0.7095], ["Pt", "2a", 0, 0, 0], ["N", "4e", 0.1316, -0.0022, 0.2702], ["N", "4e", 0.2006, 0.657, 0.5239], ["Cl", "4e", 0.2318, 0.1643, 0.0168], ["O", "4e", 0.0289, 0.4938, 0.843], ["O", "4e", 0.2026, 0.7412, 0.1066], ["O", "4e", 0.3116, -0.0112, 0.3515], ["O", "4e", 0.3165, 0.64, 0.4649]], "relaxed_in": "r²SCAN", "starting_structure": "a measured one from the Crystallography Open Database"}, "ground_state": {"method": "r²SCAN", "program": "dft", "energy_above_hull_meV_per_atom": 29, "magnetic_order": "none"}, "notes_on_the_results": {"notes": ["Every transition is moved up by 1.03 eV, which makes the least direct gap 3.31 eV, as in HSE06. That is also its band gap.", "The transition across r²SCAN's least direct gap, at Γ, is weak: its Kane energy 2|p|²/m is 0.06 eV, as a mean over polarisations. The first transition at that point whose mean Kane energy is 1 eV or more lies 0.21 eV higher.", "Some polarisation reaches 1 per μm at 3.36 eV, and at 3.51 eV all of them do, a spread of 0.14 eV. The first polarisation lies along b and the last at 11° from c, 90° apart.", "Up to 10 eV, the mean ε₂, smoothed, has 6 peaks, of which the lowest in energy and the most prominent are 2.8 at 3.7 eV, 5.9 at 4.6 eV, 8.9 at 6.2 eV and 2.5 at 7.0 eV.", "The remaining notes are on the crystal's structure and ground state.", "The crystal's relaxation moved far from the starting structure.", "Its cell's c ends 8% shorter than in the measured structure from which it began, which is beyond the usual error.", "Started from a learned potential's guess instead, DFT relaxes the crystal into another form, with space group P2_1/c and 16.39 Å³ per atom, which is 17 meV per atom lower.", "Another structure of this formula, one from the Materials Project in space group P2_1/c too but with its atoms arranged differently, lies 17 meV per atom below the crystal."]}, "run_times": {"this_property": ["HSE06 single point with band energies (34 atoms, 20 k-points, bands at 6 k-points): 49 s on 32 vCPUs (AMD EPYC).", "r²SCAN single point with independent-particle optics, 2 runs (34 atoms, 32 k-points): 22 s (1 k-point for the optics, 61 empty bands) and 8.6 min (125 empty bands) on 16 vCPUs (AMD EPYC).", "Together these used 2.8 vCPU-hours."]}}